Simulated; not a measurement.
{"formula": "Ba(N3)2", "space_group": "P2_1/m", "property": "relaxed structure and ground state", "method": {"name": "r²SCANh", "program": "dft", "in_general": "The crystal is relaxed with density functional theory in a plane-wave PAW code, using r²SCANh, a hybrid of r²SCAN with a tenth of exact exchange, with spin. DFT starts from a learned potential's guess (PET-MAD or PET-OMat) where that lies near the starting structure, and from the starting structure too where the guess goes far. A few collinear magnetic orders are tried wherever a moment survives, and the relaxation keeps the starting symmetry unless such an order lowers it. All this is at 0 K, for perfectly ordered crystals, without zero-point energy, spin–orbit coupling, a Hubbard U or long-range dispersion forces. Here r²SCAN relaxes each crystal first and searches its magnetic orders. r²SCANh then relaxes it again on a coarser k-mesh, and its energy is corrected to the usual mesh by the change that r²SCAN shows between the two. That leaves an error of about 2 meV per atom in an insulator, and up to 20 in a metal. Where both functionals give a crystal no moments and a gap of over 0.15 eV, and r²SCAN shows that the coarser mesh displaces its structure, that is corrected in the same way."}, "structure": {"cell": {"a": 5.446, "b": 4.384, "c": 9.617, "beta": 99.23}, "sites": [["Ba", "2e", 0.1718, 0.25, 0.2175], ["N", "2e", 0.1393, 0.25, 0.9031], ["N", "2e", 0.3507, 0.25, 0.892], ["N", "2e", 0.5606, 0.25, 0.8835], ["N", "2e", 0.7084, 0.25, 0.3343], ["N", "2e", 0.7419, 0.25, 0.4574], ["N", "2e", 0.775, 0.25, 0.5806]], "relaxed_in": "r²SCANh", "starting_structure": "a measured one from the Crystallography Open Database", "before_relaxation": {"space_group": "P2_1/m", "cell": {"a": 5.448, "b": 4.399, "c": 9.613, "beta": 99.64}, "sites": [["Ba", "2e", 0.1712, 0.25, 0.2179], ["N", "2e", 0.1389, 0.25, 0.9044], ["N", "2e", 0.3509, 0.25, 0.8921], ["N", "2e", 0.562, 0.25, 0.8822], ["N", "2e", 0.7114, 0.25, 0.3358], ["N", "2e", 0.7412, 0.25, 0.4589], ["N", "2e", 0.7743, 0.25, 0.5831]]}}, "values": {"volume_Å3_per_atom": 16.19, "density_g_per_cm3": 3.24, "formation_energy_eV_per_atom": -0.206, "band_gap_eV": 5.01, "least_direct_gap_eV": 5.01, "magnetic_order": "none"}, "measured": ["Measured at an unlisted temperature: a = 5.448 Å, b = 4.399 Å, c = 9.613 Å and β = 99.64° (Reckeweg and Simon, Zeitschrift für Naturforschung B 58, 1097, 2003; COD 7222769). The relaxed volume is 0.2% smaller. In the measured cell, the relaxed fractional coordinates put every atom within 0.03 Å of its measured place."], "notes_on_the_results": {"notes": ["Relaxed Ba(N₃)₂: space group P2_1/m, 14 atoms in the primitive cell, 16.19 Å³ per atom, 3.24 g/cm³", "Neighbours: Ba has 9 N at 2.89 to 3.00 Å [1 more N at 3.42 Å]. N1 has 1 N at 1.17 Å and 3 Ba (2 at 2.90 and 1 at 3.00 Å). N2 and N5 have 2 N at 1.16 to 1.17 Å (179 to 180° apart). N3, N4 and N6 have 1 N at 1.16 to 1.17 Å and 2 Ba at 2.89 to 2.96 Å.", "Formation energy: −0.206 eV per atom, from bcc Ba (space group Im-3m) and N₂ molecules.", "Magnetism: no moments.", "r²SCAN had relaxed the crystal to 16.25 Å³ per atom.", "Band gap (r²SCANh): 5.01 eV, direct, at Γ. On this structure r²SCAN's gap is 4.29 eV, and direct."]}, "run_times": {"this_calculation": ["r²SCAN single point, 4 runs (14 atoms): from 4 s (18 k-points) to 28 s (48 k-points, spin-polarised) on 4 vCPUs, summing to 58 s.", "r²SCAN relaxation (14 atoms, 48 k-points, 8 steps): 21 s on 16 vCPUs (AMD EPYC).", "r²SCANh relaxation (14 atoms, 18 k-points, 5 steps): 83 s on 16 vCPUs (AMD EPYC).", "r²SCAN single point with band energies (14 atoms, 48 k-points, bands at 102 k-points): 7 s on 16 vCPUs (Intel Xeon).", "r²SCAN single point with band energies (14 atoms, 48 k-points, bands at 5 k-points): 7 s on 4 vCPUs (Intel Xeon).", "r²SCANh single point with band energies (14 atoms, 24 k-points, bands at 1 k-point): 30 s on 16 vCPUs (AMD EPYC).", "Together these used 42 vCPU-minutes."]}}